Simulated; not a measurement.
{"formula": "CaB8O11(OH)4", "space_group": "P2_1", "property": "orbital make-up of the electronic states", "method": {"name": "r²SCAN, with Löwdin's projections of the states", "program": "our DFT code", "known_error": "In our tests on 61 crystals, our DFT code and VASP agreed within 0.05 eV on a centre and 1 point on a share nine times in ten, but another choice of orbitals often changes a share by 10 to 60% of itself, and typically moves a centre by 0.1 eV, or by 0.3 for an early metal's d and 0.7 for a metal's p."}, "notes": ["Our DFT code projects the states on free atoms' orbitals, made orthogonal by Löwdin's method, and our own script averages over energy, so counts and shares are approximate.", "A shell's centre is the mean energy of the middle 80% of its filled states, over all its element's atoms, and its marks are the means around their 10% and 90% points. Its count includes its share of the bonds, so a formally empty shell has one too.", "What a shell has below the lowest energy that is counted, as in the 2s bands of N, O and F, is left out, so its count can be short.", "Energies are from the valence-band top, and states are counted down to −12 eV. A shell may have gaps between its marks, so its centre is a mean and needn't be a level. Weight in a distant band can pull a mark far out, and the centre too.", "The shares of the highest filled and the lowest empty state are means over any states that are degenerate with them. Those within 0.3 eV can differ, since a flatter band nearby can outweigh that state.", "The empty d shell of Ca is projected on for the shares, and not for the counts.", "The d shell of Ca is wide enough to take in part of the neighbours' states, so its weight in the filled states can be too high.", "The remaining notes are on the crystal's structure and ground state.", "The gap in r²SCAN is typically 20 to 30% too narrow, by our tests."], "caution": "Some of these results are doubtful; see the notes after them.", "structure": {"cell": {"a": 7.446, "b": 8.321, "c": 9.778, "beta": 108.06}, "sites": [["Ca", "2a", 0.0987, 0.0011, 0.2777], ["H", "2a", 0.3272, 0.5241, 0.906], ["H", "2a", 0.373, 0.5293, 0.1782], ["H", "2a", 0.3645, 0.05, 0.5692], ["H", "2a", 0.3643, 0.0136, 0.1026], ["B", "2a", 0.013, 0.3329, 0.4869], ["B", "2a", 0.0375, 0.3428, 0.0193], ["B", "2a", 0.0816, 0.0925, 0.9029], ["B", "2a", 0.0872, 0.0922, 0.6428], ["B", "2a", 0.1267, 0.3785, 0.2822], ["B", "2a", 0.3848, 0.0825, 0.8492], ["B", "2a", 0.4053, 0.4802, 0.7308], ["B", "2a", 0.4159, 0.4716, 0.48], ["O", "2a", -0.0003, 0.2479, 0.6024], ["O", "2a", 0.0162, 0.2567, 0.8971], ["O", "2a", 0.0103, 0.0193, 0.7549], ["O", "2a", 0.0195, 0.9992, 0.0044], ["O", "2a", 0.0531, 0.9866, 0.5204], ["O", "2a", 0.0752, 0.2705, 0.3804], ["O", "2a", 0.1096, 0.2828, 0.1547], ["O", "2a", 0.2746, 0.5097, 0.8017], ["O", "2a", 0.2892, 0.0858, 0.9473], ["O", "2a", 0.2938, 0.106, 0.7069], ["O", "2a", 0.3175, 0.443, 0.3399], ["O", "2a", 0.3328, 0.4523, 0.5862], ["O", "2a", 0.4008, 0.0239, 0.4827], ["O", "2a", 0.4039, 0.9769, 0.2048], ["O", "2a", 0.4248, 0.5527, 0.1001]], "relaxed_in": "r²SCAN", "starting_structure": "a measured one from the Crystallography Open Database"}, "values": {"filled_shells": {"H 1s": {"electrons_per_atom": 0.4, "centre_eV": -6.66, "lower_mark_eV": -8.2, "upper_mark_eV": -3.7}, "B 2p": {"electrons_per_atom": 1.1, "centre_eV": -5.1, "lower_mark_eV": -7.7, "upper_mark_eV": -2.5}, "O 2p": {"electrons_per_atom": 4.9, "centre_eV": -3.26, "lower_mark_eV": -7.6, "upper_mark_eV": -0.7}}, "shares_within_0.3_eV_of_the_valence_band_top_percent": {"O 2p": 98, "B 2p": 1, "the rest": 1}, "shares_within_0.3_eV_of_the_conduction_band_bottom_percent": {"H 1s": 13, "B 2p": 5, "Ca 3d": 4, "O 2p": 2, "the rest": 76}, "shares_of_the_highest_filled_state_percent": {"O 2p": 99, "the rest": 1}, "shares_of_the_lowest_empty_state_percent": {"H 1s": 13, "Ca 3d": 4, "B 2p": 2, "O 2p": 1, "the rest": 80}}, "ground_state": {"method": "r²SCAN", "program": "our DFT code", "energy_above_hull_meV_per_atom": 0, "magnetic_order": "none"}, "notes_on_the_results": {"notes": ["The rest of the states lies in shells that aren't named, such as most elements' outer s, or in no orbital, as between the atoms. At the conduction-band bottom it is so large that the named shells are a poor description. Most metals' empty p shells aren't projected on, so their neighbours' counts and shares take in part of that weight."]}, "run_times": {"this_property": ["Our DFT code, r²SCAN single point with density of states, 2 runs (56 atoms, 36 k-points, 336-point k-mesh for the density of states): 4.1 min each on 16 vCPUs (AMD EPYC).", "Of these, the runs added for the analysis of the shells (methods run: r²SCAN) used 65 vCPU-minutes.", "Of these, the runs added for the analysis of the band edges (methods run: r²SCAN) used 65 vCPU-minutes.", "A calculation may also rest on runs that weren't added for it."]}}